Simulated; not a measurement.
{"material": "amorphous Sb₆Se₉₄", "family": "infrared chalcogenide glasses", "design": {"base": "Se", "second": "Sb", "second_percent": 6, "third": null, "third_percent": 0, "fourth": null, "fourth_percent": 0}, "nominal_atomic_percent": {"Sb": 6.0, "Se": 94.0}, "method": "One cell of this glass, which learned potentials quenched from the melt and DFT then relaxed. One cell's values scatter about the glass's. The melts were cooled under a load, which was chosen to bring six trial glasses near their measured densities. So fast a quench leaves more disorder than a real glass has, and the composition may really crystallise or unmix. VASP then calculated the cells in r²SCAN+rVV10 at one k-point, without spin. A cell counts as relaxed if no force is over 0.15 eV/Å. A learned potential proposes how the ions follow a strain or a field, and directions in which it slides are pinned. That can leave one cell's modulus a fifth too high. The moduli are Voigt's averages, an upper bound. Neighbours are counted within 0.4 Å of the sum of their covalent radii but not across four-membered rings, and their means are over the atoms. The mean bond length averages each kind of bond's median. The formation energy is from the elements' crystals and molecules, whose runs had their own cutoff and k-meshes, with no correction. The electrons' responses are plain r²SCAN's. The spectrum is of independent electrons on a finer mesh, with the empty bands raised by HSE06's shift. Tauc's line is fitted where α is 100,000 to 400,000 per cm. The index is at 1550 nm, from that spectrum alone. The index leaves out the defects' absorption, below the Tauc gap or under 0.25 eV in r²SCAN. A nearly gapless cell's index can be a fifth from the others'.", "check_against_measurements": {"summary": "Against measurements on chalcogenide films and glasses, this method's mean error, and its root-mean-square error in a change, were: density 3% low and 4% (32 cases, and 1 with no value); Young's modulus 14% low and 20% (32 cases); index 7% high and 11% (18 cases); dielectric constant κ 4% high and 24% (8 cases, and 2 with no value); Tauc gap 22% low and 29% (27 cases). Over amorphous materials of all sorts, they were 1% high and 2% for 50 bond lengths, and 1% high and 13% for 53 coordination numbers. Between like materials the Tauc gap did no better than predicting no change. There were too few cases to judge dielectric constant κ. No formation energy or thermal conductivity was compared.", "properties": {"density": {"bar": "met", "least_change_taken_as_resolved": "10%"}, "Young's modulus": {"bar": "missed, with an error in a change of 20%, against a bar of 13% and 44% for predicting no change", "least_change_taken_as_resolved": "22%"}, "refractive index": {"bar": "missed, with an error in a change of 11%, against a bar of 3.5% and 22% for predicting no change", "least_change_taken_as_resolved": "13%"}, "mean bond length": {"bar": "missed, with an error in a change of 2.7% among films, against a bar of 2% and 22% for predicting no change", "least_change_taken_as_resolved": "4%"}, "mean coordination number": {"bar": "missed, with an error in a change of 13% (15% among films), against a bar of 10% and 69% for predicting no change", "least_change_taken_as_resolved": "17%"}}, "failed": {"Tauc gap, between like materials": "an error in a change of 29%, against a bar of 9% and 24% for predicting no change"}}, "atoms_in_the_cell": {"Sb": 6, "Se": 94}, "density_g_per_cm3": 4.413, "youngs_modulus_gpa": 13.669, "mean_coordination": 2.08, "mean_bond_length_angstrom": 2.411, "formation_energy_ev_per_atom": 0.067, "bulk_modulus_gpa": 10.876, "shear_modulus_gpa": 5.296, "failures": [], "structure_from_the_learned_potential": {"cubic_cell_side_angstrom": 14.553, "positions_angstrom": {"Sb": [[3.947, 1.194, 4.607], [6.203, 14.281, 8.904], [14.448, 2.409, 9.415], [5.41, 3.572, 7.116], [13.882, 9.532, 4.14], [2.877, 3.026, 1.021]], "Se": [[13.97, 10.179, 9.769], [2.8, 6.946, 14.339], [14.253, 1.76, 13.582], [10.302, 6.361, 8.898], [11.097, 12.382, 7.427], [1.458, 5.485, 1.166], [0.158, 0.939, 5.987], [10.905, 2.765, 8.748], [10.498, 5.221, 5.399], [9.69, 1.185, 11.65], [5.545, 12.074, 11.363], [10.631, 8.659, 9.162], [12.296, 0.936, 9.413], [1.371, 4.821, 6.837], [3.797, 10.041, 7.033], [12.449, 5.466, 2.086], [14.509, 9.015, 1.694], [8.674, 4.587, 4.107], [5.131, 4.489, 0.905], [11.024, 12.34, 11.104], [3.422, 1.933, 7.231], [12.833, 8.934, 8.206], [10.35, 4.526, 13.731], [6.82, 7.875, 4.868], [1.366, 14.405, 1.847], [8.375, 13.004, 0.591], [14.229, 7.483, 11.625], [13.492, 6.052, 9.96], [7.97, 10.791, 3.132], [5.225, 3.865, 10.786], [3.237, 10.671, 3.415], [5.459, 13.483, 13.262], [1.939, 12.641, 9.347], [14.209, 14.085, 13.099], [13.24, 4.003, 11.122], [0.739, 7.055, 6.789], [5.165, 10.681, 0.306], [14.187, 12.464, 8.978], [12.232, 0.972, 5.579], [6.708, 10.184, 5.038], [4.478, 9.083, 13.131], [8.907, 6.053, 7.058], [12.242, 3.466, 3.344], [3.882, 12.401, 6.906], [6.452, 2.552, 1.315], [10.32, 2.414, 2.5], [3.955, 5.391, 12.733], [2.907, 5.954, 10.585], [7.87, 1.779, 13.021], [4.426, 9.645, 9.267], [10.696, 6.59, 12.662], [6.749, 12.676, 2.252], [8.657, 6.212, 2.305], [2.149, 11.904, 11.604], [3.234, 8.353, 3.539], [11.234, 0.694, 1.106], [9.297, 1.74, 7.439], [11.354, 9.542, 3.484], [5.558, 13.192, 5.432], [10.768, 14.008, 12.825], [7.501, 13.646, 6.712], [4.812, 0.912, 1.768], [0.631, 13.308, 5.388], [7.522, 1.955, 9.025], [7.579, 12.608, 10.336], [8.343, 5.01, 0.316], [4.126, 5.223, 3.73], [6.455, 6.645, 8.701], [7.051, 5.235, 10.507], [9.44, 11.065, 6.423], [8.063, 9.429, 13.182], [5.443, 7.655, 2.963], [13.825, 4.964, 0.267], [13.612, 10.651, 13.03], [14.432, 13.146, 3.163], [13.896, 11.147, 0.72], [2.093, 13.729, 12.989], [2.473, 3.298, 3.644], [4.107, 5.684, 6.014], [10.354, 13.262, 1.907], [6.399, 7.731, 13.122], [11.28, 8.012, 14.399], [0.146, 1.818, 1.48], [9.185, 8.971, 0.61], [13.767, 3.758, 7.302], [11.649, 13.373, 5.287], [14.086, 6.994, 4.711], [6.187, 2.45, 4.896], [10.432, 9.079, 5.595], [5.775, 1.05, 12.205], [11.272, 10.514, 12.525], [6.638, 8.937, 9.25], [3.07, 11.266, 1.133], [1.847, 7.98, 10.759]]}}, "structure_relaxed_by_dft": {"cubic_cell_side_angstrom": 14.531, "positions_angstrom": {"Sb": [[3.67, 1.422, 4.959], [6.161, 14.334, 8.822], [14.506, 2.154, 9.468], [5.418, 3.735, 7.322], [14.017, 9.336, 4.136], [2.828, 3.065, 1.231]], "Se": [[14.043, 10.134, 9.644], [2.719, 7.158, 14.181], [14.384, 1.733, 14.047], [10.454, 6.259, 8.61], [10.921, 12.63, 7.433], [1.528, 5.725, 1.197], [0.194, 0.562, 5.99], [10.948, 2.756, 8.804], [10.444, 5.249, 5.124], [9.771, 1.104, 11.616], [5.515, 12.101, 11.265], [10.672, 8.543, 9.101], [12.297, 0.799, 9.339], [1.51, 4.9, 7.09], [3.871, 9.947, 6.977], [12.496, 5.442, 2.046], [14.482, 8.848, 1.621], [8.618, 4.467, 3.903], [5.108, 4.355, 0.971], [10.944, 12.088, 10.985], [3.34, 2.163, 7.539], [12.616, 9.328, 7.96], [10.392, 4.527, 13.607], [7.015, 8.041, 4.379], [1.294, 13.873, 2.118], [8.566, 12.805, 0.35], [14.177, 7.32, 11.508], [13.316, 5.768, 10.024], [8.135, 11.689, 3.688], [5.388, 3.997, 10.802], [3.306, 10.696, 3.251], [5.43, 13.53, 13.185], [2.002, 12.555, 9.548], [14.271, 14.128, 13.261], [13.294, 3.738, 11.223], [0.463, 6.983, 7.002], [5.119, 10.7, 0.083], [14.256, 12.469, 9.035], [12.286, 1.127, 5.67], [6.687, 10.28, 4.909], [4.478, 9.1, 12.923], [8.939, 6.191, 6.812], [12.304, 3.409, 3.214], [3.726, 12.299, 6.797], [6.302, 2.327, 1.386], [10.414, 2.347, 2.271], [3.958, 5.549, 12.724], [3.015, 5.922, 10.485], [7.958, 1.671, 13.01], [4.475, 9.668, 9.237], [10.687, 6.688, 12.743], [6.872, 12.835, 2.011], [8.517, 6.051, 2.079], [2.138, 11.862, 11.824], [3.373, 8.342, 3.46], [11.372, 0.613, 0.935], [9.291, 1.988, 7.408], [11.466, 9.681, 3.562], [5.328, 13.261, 5.371], [10.795, 13.804, 12.662], [7.321, 13.639, 6.576], [4.448, 0.93, 1.935], [0.137, 12.842, 5.546], [7.508, 2.036, 8.999], [7.544, 12.669, 10.26], [8.284, 4.792, 0.121], [4.008, 5.309, 3.957], [6.672, 6.76, 8.673], [7.261, 5.321, 10.459], [9.446, 11.074, 6.517], [7.987, 9.441, 13.145], [5.487, 7.792, 2.582], [13.951, 5.07, 0.25], [13.553, 10.466, 12.925], [14.076, 12.739, 3.229], [13.938, 10.987, 0.609], [2.17, 13.779, 13.1], [2.279, 3.615, 3.904], [4.192, 5.936, 6.193], [10.488, 13.11, 1.686], [6.348, 7.664, 12.956], [11.102, 8.051, 0.05], [0.305, 1.44, 1.996], [8.941, 8.965, 0.67], [13.99, 3.582, 7.363], [11.298, 13.69, 5.258], [14.004, 6.816, 4.808], [5.972, 2.537, 5.051], [10.505, 9.118, 5.622], [5.828, 1.091, 12.158], [11.159, 10.349, 12.521], [6.73, 9.058, 9.216], [2.979, 11.114, 0.973], [1.767, 7.856, 10.513]]}}, "run_times": ["melt and quench on a learned NEP in LAMMPS, and an anneal on PET-MAD-S 1.6, 6 runs (100 atoms): 700 to 732 s each on 4 vCPUs (Intel Xeon).", "r²SCAN+rVV10 relaxation in VASP, 6 runs (100 atoms): 692 to 1,727 s each on 16 vCPUs (AMD EPYC, Intel Xeon).", "r²SCAN response to a field in VASP, 4 runs (100 atoms): 1,828 to 3,746 s each on 16 vCPUs (AMD EPYC, Intel Xeon).", "r²SCAN+rVV10 force constants in VASP, 3 runs (100 atoms): 477 to 1,543 s each on 16 vCPUs (AMD EPYC, Intel Xeon).", "r²SCAN+rVV10 elastic constants in VASP, 6 runs (100 atoms): 804 to 1,468 s each on 16 vCPUs (AMD EPYC, Intel Xeon).", "HSE06 levels in VASP, 4 runs (100 atoms): 191 to 447 s each on 16 vCPUs (AMD EPYC, Intel Xeon).", "r²SCAN optical spectrum in VASP, 4 runs (100 atoms): 431 to 1,025 s each on 16 vCPUs (AMD EPYC, Intel Xeon).", "r²SCAN+rVV10 force constants in VASP, with no result: 467 s on 16 vCPUs (AMD EPYC)."]}